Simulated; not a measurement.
{"property": "capture of carriers at a defect's level", "host": "β-Ga₂O₃", "formula": "Ga2O3", "space_group": "C2/m", "defect": "Sn on a site of Ga next to Zn on a site of Ga", "symbol": "Sn_Ga–Zn_Ga", "level": "(+1/0)", "lies_on": "site 2 of Ga's 2 kinds (6 O at a mean 2.00 Å in the crystal) and site 2 of Ga's 2 kinds (6 O at a mean 2.00 Å in the crystal)", "method": "Every value is calculated by DFT, and not measured, in our plane-wave PAW DFT code. Each is under its method's name: the screened hybrid HSE06; DD-r²SCAN, which is r²SCAN with a share of 1/ε∞ = 0.265 of unscreened exact exchange; the middle-range hybrid HISS; or plain r²SCAN, whose gap is too narrow. The cell has 170 sites, on r²SCAN's lattice, with one mean-value k-point and smooth cutoffs centred on 510 eV (HSE06 and HISS) and 540 eV (DD-r²SCAN and r²SCAN). Each charge's start came from a search of many sites, shapes and spins in r²SCAN and HSE06, on an earlier build. HSE06 relaxed those starts. To find two states that a downhill path joins, one charge's structure is then given the other charge and relaxed. Each method relaxed both states at those spins, and followed each along the line through the minima, with closed shells kept unpolarised. Lower electronic states were searched for at both minima's structures, and not at the other points. The points take a looser SCF tolerance than the default, which moved a test's energy by under 0.2 meV. Where the carrier leaves its orbital on the defect, the difference of the two curves is extended as a straight line. Levels have Kumagai and Oba's correction (Phys. Rev. B 89, 195205), and count from that method's own band edges. The ions beyond the cell are added, as a second vibration that a point charge displaces, to the relaxation energies, Huang–Rhys factors, light, barriers and cross-sections. Cross-sections follow Alkauskas, Yan and Van de Walle (Phys. Rev. B 90, 075202), on each method's anharmonic curves. All take HSE06's electron–phonon coupling with the bands within 26 meV of the edge, uncorrected for the cell's charge, and a point charge's Sommerfeld factor at HSE06's harmonic mean mass. That analysis is by our own code. There is no spin–orbit coupling, dispersion term, vibrational entropy or narrowing of the gap by vibrations.", "lab_check": {"result": "This kind missed most of the marks that were set before it was compared with measurements. Only its levels passed. The figures are HSE06's, mostly for Si, Ge and GaN, and no gate oxide or silicon nitride was checked.", "levels": "Passed in HSE06 and DD-r²SCAN, and missed in the other two. 55 of 57 were found, and missed by 0.13 eV on average (10% of the gap), and by up to 0.67. DD-r²SCAN's missed by 0.13, HISS's by 0.18 and r²SCAN's by 0.28. Differences within a host missed by 0.14 eV, which is 90% of their mean size, though those over 0.2 eV had the right sign in 93% of pairs. The only three in oxides (Ga₂O₃ and ZnO) were all about 0.4 eV too shallow (34 to 71% of their depth). HSE06's gaps of GaN and AlN are 8% too narrow, and the other hybrids' 5 to 16% too wide. Oxides' gaps may be further off.", "relaxation_energies": "Missed. 20 were too large by 0.17 eV on average (53% of the measured mean), as an offset and not a factor, and the other hybrids' were larger still. In GaN about 0.07 eV of that comes from how the measured ones are defined. Changes within a host were good to 28%, and those over 0.1 eV had the right sign in 96% of pairs. Ten phonon energies were 37% too low, largely as they leave out the ions beyond the cell.", "light": "Missed. All 16 energies were too low, by 0.45 eV on average (17%; DD-r²SCAN's missed by 12% and HISS's by 11%) and by up to 1.3 in ZnO, though changes over 0.2 eV within a host all had the right sign. Ten widths in GaN were within 11% on average, but their order was unreliable.", "cross_sections": "Missed badly. 30 of 44 got a value. The 16 that release under three times their relaxation energy were off by a median factor of 10, and by up to 10⁵. The other 14 were off by a median factor of about 6,000, and by up to 10¹⁰ or more, nearly all too low, as were all 7 at attractive centres.", "barriers": "Missed. The cross-sections' own had a value for only 11, which missed by 0.02 eV on average, or as much as their size. Of the 16 classical barriers on the curves, 8 were under 0.1 eV, and the rest were 0.12 to 2.3 eV. So a high barrier or a small cross-section here doesn't show that the real capture is slow."}, "known_error": "A random sample, of 69 levels of 25 defects, was repeated in HSE06 in a cell about twice as large, at one k-point. In gaps over 2 eV the levels moved by 0.3% of the gap on average, the relaxation energies by 1.5% of their mean and the barriers by 5% of theirs. In narrower gaps those were 1.3%, 7% and 27%, the last mostly in a few cases. Cross-sections typically moved under twofold, but at worst by over 10⁵ (in Ge). By the later, fuller set of those repeats, about one in nine distances between the minima, and one in seven Huang–Rhys factors, moved by 10% or more. Searching 26 crossings in all coordinates changed their barriers by about 20% of their mean, and lowered 5 by over 0.1 eV. In a small cell, VASP's HSE06 repeated 172 sums of the two relaxation energies to 0.3% of their mean in the wider gaps, and to 0.5% in the narrower. In one more it ended in another electronic state, and was 55% higher. A barrier that rests on an extended curve is rough. Searching 61 defects again, with three times the random moves, found a lower state at 7 of their 183 stable charges (4%).", "definitions": "Q is the mass-weighted distance along the straight line from the higher charge's minimum (x = 0) to the lower's (x = 1). A charge's relaxation energy is its energy at the other's structure above its own minimum. Its phonon energy is from the cell's curvature along Q about that minimum, and its Huang–Rhys factor counts the phonons in its relaxation. A barrier on the curves is the least classical energy at which the two states meet, with the carrier at its band's edge. Tunnelling or a crossing off the line can make a real activation energy far lower, and a repulsive centre's field adds to it. Marcus's is (released − λ)²/4λ, for the mean relaxation energy λ, where the two are within twofold. A capture is inverted if it releases more than the final charge's relaxation energy. Light's energies are vertical ones, between the level and that band's edge. They're given where they lie in the gap and both charges keep the carrier on the defect, and don't show that it glows. A width is at half height, for a Gaussian. It takes one vibration along the line for all those in the cell, and so is narrower than they would give wherever soft and stiff ones both take part. A cross-section is for direct capture by many phonons alone, into one final structure, and is the coefficient over √(3kT/m), with the density-of-states mass. It leaves out capture through excited or hydrogen-like states, other vibrations, Auger capture and light, so a real one can be far larger. The carrier is taken to be in its band, though many oxides trap holes by themselves. A host's atom between the sites, with an empty site beside it, has sometimes just swung aside by about 1 Å, with its bonds whole. A small v is a vacancy.", "notes_with_values_in_HSE06_unless_they_name_another_method": ["In this host HSE06 traps a hole with no defect, about 0.24 eV from its band's edge. So a defect binds one only by as much as its level is deeper than that.", "Some of these results are doubtful; see the notes after them."], "band_gap_eV": {"HSE06": 4.21, "DD-r²SCAN": 5.54, "HISS": 5.39, "r²SCAN": 3.02}, "level_above_valence_band_eV": {"HSE06": 0.51, "DD-r²SCAN": 1.3, "HISS": 1.13, "r²SCAN": -0.01}, "distance_between_the_minima_u½Å": {"HSE06": 2.67, "DD-r²SCAN": 2.9, "HISS": 2.99, "r²SCAN": 1.03}, "longest_move_of_an_atom_Å": {"HSE06": 0.19, "DD-r²SCAN": 0.21, "HISS": 0.21, "r²SCAN": 0.06}, "part_of_each_relaxation_energy_from_ions_beyond_the_cell_eV": 0.3, "states": [{"charge": 1, "net_spin_μB": 1, "structure_in_HSE06": "One Sn lies on a 6-fold site of Ga, with 6 O at 1.99 to 2.11 Å. One Zn lies on a 6-fold site of Ga, with 6 O at 1.98 to 2.15 Å. Those two atoms are 3.05 Å apart.", "relaxation_is_a_rough_one_from_an_extended_curve_in": "HSE06 and r²SCAN", "relaxation_energy_eV": {"HSE06": 0.88, "DD-r²SCAN": 1.17, "HISS": 1.29, "r²SCAN": 0.42}, "phonon_energy_meV": {"HSE06": 29, "DD-r²SCAN": 30, "HISS": 30, "r²SCAN": 29}, "Huang_Rhys_factor": {"HSE06": 24.0, "DD-r²SCAN": 33.0, "HISS": 36.0, "r²SCAN": 7.9}}, {"charge": 0, "net_spin_μB": 0, "structure_in_HSE06": "One Sn lies on a 6-fold site of Ga, with 6 O at 1.98 to 2.11 Å. One Zn lies on a 6-fold site of Ga, with 6 O at 1.99 to 2.28 Å. Those two atoms are 3.11 Å apart.", "relaxation_energy_eV": {"HSE06": 1.27, "DD-r²SCAN": 1.44, "HISS": 1.52, "r²SCAN": 0.5}, "phonon_energy_meV": {"HSE06": 36, "DD-r²SCAN": 36, "HISS": 36, "r²SCAN": 41}, "Huang_Rhys_factor": {"HSE06": 31.0, "DD-r²SCAN": 35.0, "HISS": 37.0, "r²SCAN": 8.8}}], "electron_capture": {"reaction": "Sn_Ga–Zn_Ga(+1) + e⁻ → Sn_Ga–Zn_Ga(0)", "centre": "attractive", "energy_released_eV": {"HSE06": 3.7, "DD-r²SCAN": 4.25, "HISS": 4.27, "r²SCAN": 3.03}, "barrier_rests_on_an_extended_curve_in": "r²SCAN", "Marcus's_barrier_eV": {"HSE06": 1.6, "DD-r²SCAN": 1.65, "HISS": 1.46, "r²SCAN": "over 2.5"}, "emitted_light_eV": {"HSE06": 2.42, "DD-r²SCAN": 2.8, "HISS": 2.75, "r²SCAN": 2.53}, "its_width_at_0_K_eV": {"HSE06": 0.57, "DD-r²SCAN": 0.59, "HISS": 0.59, "r²SCAN": 0.44}, "absorbed_light_that_frees_the_carrier_eV": {"DD-r²SCAN": 5.41}, "doubts_on_the_cross_section": "The coupling along the line is very weak, as it is where symmetry forbids it, so other vibrations, or a band just past the edge, may carry the capture. An attractive centre often captures much faster through its hydrogen-like states.", "direct_multiphonon_cross_section_at_300_K_cm²": {"HSE06": "under 1e-24", "DD-r²SCAN": "under 1e-24", "HISS": "under 1e-24", "r²SCAN": "under 1e-24"}, "in_HSE06": {"coupling_eV_per_u½Å": 0.0032, "coupling_taken_at": "Sn_Ga–Zn_Ga(+1)", "Sommerfeld_factor_at_300_K": 7.7}}, "hole_capture": {"reaction": "Sn_Ga–Zn_Ga(0) + h⁺ → Sn_Ga–Zn_Ga(+1)", "centre": "neutral", "energy_released_eV": {"HSE06": 0.51, "DD-r²SCAN": 1.3, "HISS": 1.13, "r²SCAN": -0.01}, "barrier_rests_on_an_extended_curve_in": "HSE06, DD-r²SCAN and r²SCAN", "barrier_on_the_curves_eV": {"HSE06": 0.05, "DD-r²SCAN": 0.0, "HISS": 0.01}, "Marcus's_barrier_eV": {"HSE06": 0.07, "DD-r²SCAN": 0.0, "HISS": 0.01, "r²SCAN": 0.12}, "emitted_light_eV": {"DD-r²SCAN": 0.13}, "absorbed_light_that_frees_the_carrier_eV": {"HSE06": 1.78, "DD-r²SCAN": 2.74, "HISS": 2.64, "r²SCAN": 0.49}, "doubts_on_the_cross_section": "A value over 1.1e-14 cm² passes what s-wave scattering allows at 300 K, so it only shows that the capture is very fast.", "direct_multiphonon_cross_section_at_300_K_cm²": {"HSE06": 3.4e-15, "DD-r²SCAN": 1.9e-14, "HISS": 1.7e-14, "r²SCAN": 3.9e-17}, "its_range_among_the_hybrids_in_decades": 0.7, "in_HSE06": {"coupling_eV_per_u½Å": 0.023, "coupling_taken_at": "Sn_Ga–Zn_Ga(+1)", "Sommerfeld_factor_at_300_K": 1.0, "coefficient_at_300_K_cm³_per_s": 2e-08, "cross_section_cm²": {"150 K": 3.5e-15, "450 K": 3.4e-15}, "its_activation_energy_near_300_K_eV": 0.0}}, "agreement_between_methods": {"the_level_lies": {"in the gap's lower half": "HSE06, DD-r²SCAN and HISS", "outside the gap": "r²SCAN"}, "the_lower_barrier_on_the_curves_is": {"the hole's": "HSE06, DD-r²SCAN, HISS and r²SCAN"}, "the_electron's_capture_is": {"inverted": "HSE06, DD-r²SCAN, HISS and r²SCAN"}, "the_hole's_capture_is": {"not inverted": "HSE06, HISS and r²SCAN", "inverted": "DD-r²SCAN"}, "range_of_λ_among_the_hybrids_as_percent_of_its_mean": 26}, "atoms_in_HSE06": {"orbital_that_takes_the_carrier": "By Löwdin's projections at x = 0.5 and one k-point, which can make like atoms differ, it has 65% on O10 (mostly p) and 6% on O12 (mostly p), and 3% on the half of the atoms that is furthest from the defect.", "bonds_and_near_distances_that_change_most_Å_from_+1_to_0": ["Ga1–O10 2.082 → 1.900", "O10–Zn1 2.153 → 1.994", "O6–Zn1 2.137 → 2.277", "Ga1–O13 1.978 → 2.094", "Ga2–O10 1.916 → 1.805", "O11–Ga3 2.116 → 2.047"], "columns": "atom | place at x = 0, in Å from the defect's middle | move to x = 1, in Å | moments at x = 0 and 1, in μB | Bader charges likewise", "nearest_atoms": ["Sn1 | 0.01 1.52 -0.03 | 0.00 -0.02 0.00 | 0.00 0.00 | 2.61 2.61", "Zn1 | -0.01 -1.52 0.03 | 0.03 -0.08 -0.12 | 0.02 0.00 | 1.41 1.40", "O2 | 0.41 0.02 -1.27 | 0.01 0.01 -0.02 | 0.00 0.00 | -1.32 -1.32", "O3 | -1.98 1.51 -0.40 | 0.00 0.00 0.00 | 0.00 0.00 | -1.34 -1.34", "O5 | 1.97 1.54 0.64 | 0.00 0.01 0.00 | 0.00 0.00 | -1.34 -1.35", "O6 | -0.13 0.07 1.45 | 0.01 0.00 0.00 | 0.00 0.00 | -1.34 -1.34", "O7 | 1.96 -1.53 0.70 | 0.01 0.01 0.02 | 0.00 0.00 | -1.34 -1.34", "O8 | -0.16 3.07 1.39 | 0.01 -0.01 0.00 | 0.00 0.00 | -1.34 -1.35", "Ga1 | -0.01 -4.66 0.07 | 0.03 0.09 -0.11 | 0.01 0.00 | 2.05 2.05", "Ga2 | -0.15 -3.07 -3.15 | 0.06 0.00 0.18 | 0.01 0.00 | 1.98 1.97", "O11 | 1.91 -4.57 0.63 | 0.02 -0.03 0.03 | 0.01 0.00 | -1.34 -1.35", "O13 | -0.15 -6.12 1.40 | 0.00 0.01 -0.03 | 0.00 0.00 | -1.35 -1.35", "Ga3 | 1.76 -6.10 2.08 | -0.01 0.02 -0.02 | 0.00 0.00 | 2.05 2.05"]}, "curves_in_HSE06": {"columns": "x | Q in u½Å | the cell's energy in eV above its own minimum, of Sn_Ga–Zn_Ga(+1) | of Sn_Ga–Zn_Ga(0). Brackets mark a point that the curve leaves out, as one charge's electrons are changing their state there or before it, and a dash one that wasn't obtained.", "points": ["-1.91 | -5.09 | 2.604 | 6.814", "-1.40 | -3.73 | 1.399 | 4.866", "-0.92 | -2.45 | 0.601 | 3.254", "-0.46 | -1.22 | 0.150 | 1.975", "0.00 | 0.00 | 0.000 | 0.977", "0.25 | 0.67 | 0.042 | 0.566", "0.75 | 2.00 | 0.333 | 0.067", "1.00 | 2.67 | (0.514) | 0.000", "1.36 | 3.64 | (0.761) | 0.154", "1.71 | 4.56 | – | 0.618", "2.05 | 5.47 | – | 1.420", "2.40 | 6.39 | – | 2.624"]}, "host_crystal": {"primitive_cell_Å": ["0.0000 3.0398 0.0000", "-1.3888 0.0000 5.6410", "6.1283 -1.5199 0.0022"], "supercell_matrix": [[-2, -2, -1], [-4, 1, 0], [1, -1, -2]], "nearest_image_Å": 12.6, "means_over_directions_in_r²SCAN": {"optical_permittivity": 3.78, "static_permittivity": 11.0, "mean_longitudinal_optical_phonon_meV": 80}, "masses_of_one_band_and_valley_in_HSE06": {"electron": {"density_of_states": 0.27, "harmonic_mean": 0.27}, "hole": {"density_of_states": 3.7, "harmonic_mean": 3.6}}}, "notes_on_the_results": {"notes_with_values_in_HSE06_unless_they_name_another_method": ["This Sn_Ga–Zn_Ga(+1) lies 0.07 eV above the lowest that was found at that charge, which lies on site 1 of Ga's 2 kinds (4 O at a mean 1.84 Å in the crystal) and site 2 of Ga's 2 kinds (6 O at a mean 2.00 Å in the crystal). The level between the two charges' lowest states, which needs a change of site, is at 0.58 eV from the valence band's edge.", "In DD-r²SCAN the carrier changes its orbital on the defect between the minima. The curves keep to one orbital, so barriers beyond that change are less sure.", "In r²SCAN the level lies outside the gap, so one of the two charges would give up its carrier to a band."]}, "run_times": ["HSE06 relaxation and search for lower electronic states in our DFT code, 4 runs (170 atoms): 25 to 46 s each on one H100.", "HSE06 in our DFT code: both charges' relaxations, the points of both curves, and the searches for lower electronic states (170 atoms): 283 s on one H100.", "HSE06 relaxation of the perfect supercell, and band edges in the primitive cell, in our DFT code (170 atoms): 19 s on one H200.", "HSE06 electron–phonon couplings with the band edges in our DFT code (170 atoms): 214 s on one H100.", "DD-r²SCAN in our DFT code: both charges' relaxations, the points of both curves, and the searches for lower electronic states (170 atoms): 289 s on one H100.", "DD-r²SCAN relaxation of the perfect supercell, and band edges in the primitive cell, in our DFT code (170 atoms): 17 s on one H200.", "HISS in our DFT code: both charges' relaxations, the points of both curves, and the searches for lower electronic states (170 atoms): 312 s on one H100.", "HISS relaxation of the perfect supercell, and band edges in the primitive cell, in our DFT code (170 atoms): 51 s on one H200.", "r²SCAN in our DFT code: both charges' relaxations, the points of both curves, and the searches for lower electronic states (170 atoms): 1,106 s on 32 vCPUs (AMD EPYC 9755).", "r²SCAN relaxation of the perfect supercell, and band edges in the primitive cell, in our DFT code (170 atoms): 20 s on 32 vCPUs (AMD EPYC)."]}